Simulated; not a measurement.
{"material": "PtGe₂ on InP(001)", "family": "semiconductors under one contact", "design": {"semiconductor": "InP", "face": "(001)", "contact": "PtGe2"}, "name": "PtGe₂ on InP(001)", "semiconductor": "InP", "semiconductor_face": "(001)", "contact": "PtGe2", "contact_structure": "CaCl₂ type", "contact_space_group": "Pnnm", "spin": "none, so any magnetic order is left out", "terminating_element": null, "segregated_element": null, "method": "Periodic cells of alternating semiconductor and contact, each with two interfaces and its own orientation of the contact, which takes the strain. The learned potential PET-MAD chose each cell's endings and arrangement. Our DFT code then relaxed all but the semiconductor's middle in r²SCAN (PAW, 480 eV). A barrier joins r²SCAN's Fermi level to the bulk's HSE06 band edges through the electrostatic potential in that middle, with spin–orbit coupling in the valence edge. It and the interface energy are means of the cell's two interfaces. The interface energy is against the bulk semiconductor and the strained contact, whose strain energy is the learned potential's, at the chemical potentials given, and against the pure element for any added atoms. A relaxation has settled once its forces are under 0.12 eV/Å and the next step promises under 0.03 eV, or once they are under 0.35 eV/Å and two steps have gained under 0.03 eV.", "check_against_measurements": {"summary": "The calculated electron barriers were compared with 84 published values, for cleanly laid metals and a few silicides on 16 semiconductors, and their difference between two semiconductors under one contact was 0.42 eV off (root mean square), or 0.38 eV without two partly finished cases. Diamond, SiC, GaN and ZnO were then set aside, as their barriers had been 0.6 to 1.2 eV off in separate checks of changing the contact, and on the other eleven it was 0.30 eV off, against 0.58 eV for predicting none, with barriers that were 0.16 eV too low on average, and nearly 0.4 eV on ZnS, ZnTe and CdTe. The difference between two contacts on one III–V crystal was worse than predicting none, and so was that between two nitrides or other such compounds on Si or Ge. On Ge, counting a later comparison, six of the seven contacts that were calculated under 0.35 eV measure 0.49 to 0.60. The ordered alloys, InAs, GaSb, AlSb, AlP, BP, BAs, BeTe, CdSe, the polar faces of CdS, compound contacts on any of these but Si and Ge, hole barriers, interface energies and the effect of changing the face are unchecked.", "properties": {"electron barrier": {"bar": "missed, with an error in a change of 0.42 eV, against a bar of 0.40 and 1.50 for predicting no change, once two partly finished cases are counted", "least_change_taken_as_resolved": "0.45 eV"}}, "failed": {"a barrier's change between two contacts on one III–V crystal": "an error in a change of 0.22 eV, against a bar of 0.40 and 0.17 for predicting no change", "a barrier's change between two nitrides or other such compounds on Si or Ge": "an error in a change of 0.36 eV, against a bar of 0.40 and 0.26 for predicting no change"}}, "notes": ["every interface is clean and at 0 K; the search lets the outer 3 to 4 Å of each crystal mix, which for a reactive metal can take up most or all of the contact, as that may be only 11 Å thick", "the search is short and can miss the lowest arrangement, and the barriers have no image lowering or band bending", "the k-mesh is shifted to leave out the zone's centre, so states at a band's very edge aren't sampled; a negative barrier means that the Fermi level lies in the band, and its size is rough", "VASP supplied the band edges' small steps from the k-mesh to the true extrema, and the spin–orbit shift"], "electron_barrier_eV": 0.59, "hole_barrier_eV": 0.75, "hse06_band_gap_eV": 1.34, "interface_energy_J_per_m2": 0.64, "values_are": "means over the cells", "cells_without_a_result": 0, "barrier_standard_error_eV": 0.07, "barrier_standard_error_is": "from the 0.14 eV by which such a contact's cells usually scatter", "chemical_potentials_against_the_elements_eV": {"In": -0.38, "P": -0.38, "Pt": -0.49, "Ge": -0.24}, "cells": [{"contact_face": "(010)", "contact_strains_percent": [2.5, -0.5], "area_angstrom2": 69.7, "formula": "Ge32In32P33Pt21", "electron_barrier_eV": 0.5, "hole_barrier_eV": 0.84, "interface_energy_J_per_m2": 0.63, "rough_electron_barriers_at_the_semiconductors_upper_and_lower_faces_from_the_field_in_its_middle_eV": [0.36, 0.64], "k_mesh": [4, 4, 1], "largest_force_eV_per_angstrom": 0.062, "relaxation_settled": true, "thickest_mixed_layer_angstrom": 0.0, "contact_atoms": 53, "contact_atoms_over_3.6_angstrom_from_the_semiconductors": 30, "structure_from_the_learned_potential": {"lattice_angstrom": [[8.349, 0.0, 0.0], [0.0, 8.349, 0.0], [-1.047, 2.729, 37.525]], "species": ["Pt", "Pt", "Pt", "Pt", "Ge", "Ge", "Ge", "Ge", "Ge", "Ge", "Ge", "Ge", "Pt", "Pt", "Pt", "Pt", "Pt", "P", "P", "In", "In", "In", "In", "P", "P", "P", "P", "In", "In", "In", "In", "P", "P", "P", "P", "In", "In", "In", "In", "P", "P", "P", "P", "In", "In", "In", "In", "P", "P", "P", "P", "In", "In", "In", "In", "P", "P", "P", "P", "In", "In", "In", "In", "P", "P", "P", "P", "In", "In", "In", "In", "P", "P", "P", "P", "In", "In", "In", "In", "P", "P", "P", "Pt", "Pt", "Pt", "Pt", "Ge", "Ge", "Ge", "Ge", "Ge", "Ge", "Ge", "Ge", "Pt", "Pt", "Pt", "Pt", "Ge", "Ge", "Ge", "Ge", "Ge", "Ge", "Ge", "Ge", "Pt", "Pt", "Pt", "Pt", "Ge", "Ge", "Ge", "Ge", "Ge", "Ge", "Ge", "Ge"], "cartesian_positions_angstrom": [[6.959, 2.577, -15.676], [2.833, 6.735, -15.568], [0.74, 0.442, -15.568], [4.957, 4.699, -15.489], [1.017, 2.922, -14.998], [5.305, 7.118, -14.87], [7.383, 4.96, -14.729], [3.222, 0.844, -14.61], [2.049, 5.452, -13.476], [6.502, 1.84, -13.331], [0.063, 7.927, -13.217], [4.138, 4.119, -13.116], [1.443, 1.643, -12.904], [5.996, 7.758, -12.59], [2.96, 7.608, -12.56], [8.167, 5.521, -12.418], [4.264, 1.824, -12.331], [8.096, 3.062, -11.97], [4.458, 6.073, -11.722], [1.722, 6.275, -10.416], [2.336, 2.021, -10.401], [6.071, 2.2, -10.348], [6.654, 6.229, -10.226], [2.105, 4.154, -8.953], [6.319, 0.051, -8.883], [2.041, 8.322, -8.86], [6.248, 4.185, -8.753], [4.121, 4.205, -7.372], [4.178, 8.321, -7.439], [0.056, 4.136, -7.401], [0.007, 8.375, -7.339], [4.17, 6.278, -5.894], [4.168, 2.073, -5.931], [0.006, 6.242, -5.913], [0.008, 2.098, -5.872], [6.262, 2.087, -4.428], [6.262, 6.262, -4.428], [2.087, 2.087, -4.428], [2.087, 6.262, -4.428], [6.262, 4.174, -2.952], [6.262, 0.0, -2.952], [2.087, 4.174, -2.952], [2.087, 0.0, -2.952], [0.0, 8.349, -1.476], [0.0, 4.174, -1.476], [4.174, 8.349, -1.476], [4.174, 4.174, -1.476], [0.0, 2.087, 0.0], [0.0, 6.262, 0.0], [4.174, 2.087, 0.0], [4.174, 6.262, 0.0], [2.087, 6.262, 1.476], [2.087, 2.087, 1.476], [6.262, 6.262, 1.476], [6.262, 2.087, 1.476], [2.087, 0.0, 2.952], [2.087, 4.174, 2.952], [6.262, 0.0, 2.952], [6.262, 4.174, 2.952], [4.174, 4.174, 4.428], [4.174, 8.349, 4.428], [0.0, 4.174, 4.428], [0.0, 0.0, 4.428], [4.134, 6.266, 5.914], [4.178, 2.082, 5.886], [0.038, 6.255, 5.939], [0.004, 2.091, 5.899], [6.259, 2.065, 7.357], [6.247, 6.28, 7.334], [2.096, 2.096, 7.354], [2.103, 6.269, 7.493], [6.082, 4.187, 8.776], [6.326, 8.328, 8.844], [2.164, 0.078, 8.91], [2.106, 4.108, 8.95], [8.184, 4.023, 10.138], [0.049, 0.122, 10.374], [4.299, 0.218, 10.425], [4.165, 3.794, 10.515], [7.29, 2.237, 11.926], [3.568, 6.688, 12.173], [0.283, 5.369, 12.293], [4.87, 1.986, 12.461], [1.362, 7.434, 12.571], [7.04, 0.041, 12.798], [4.527, 4.704, 13.0], [2.368, 1.426, 13.19], [6.647, 6.004, 13.342], [0.556, 3.258, 13.37], [4.709, 8.14, 13.628], [5.544, 2.901, 14.781], [1.551, 7.052, 15.018], [7.698, 0.71, 15.096], [3.437, 5.101, 15.149], [8.022, 3.144, 15.704], [5.968, 5.284, 15.677], [1.78, 1.096, 15.788], [3.954, 7.504, 15.916], [4.198, 1.585, 16.51], [2.08, 3.506, 16.566], [6.323, 7.652, 16.63], [0.028, 5.591, 16.468], [3.186, 6.713, 18.151], [1.077, 0.442, 18.105], [5.23, 4.593, 17.995], [7.333, 2.522, 18.051], [0.734, 6.351, 18.815], [7.012, 0.094, 18.891], [2.805, 4.268, 18.874], [4.928, 2.201, 18.833], [4.591, 8.13, 19.698], [2.503, 1.848, 19.657], [6.632, 6.005, 19.559], [0.389, 3.911, 19.647], [1.535, 7.062, 21.113], [7.701, 0.784, 21.201], [3.494, 4.985, 21.199], [5.666, 2.916, 21.107]]}, "structure_relaxed_in_r2scan": {"lattice_angstrom": [[8.349, 0.0, 0.0], [0.0, 8.349, 0.0], [-1.006, 2.911, 37.557]], "species": ["Pt", "Pt", "Pt", "Pt", "Ge", "Ge", "Ge", "Ge", "Ge", "Ge", "Ge", "Ge", "Pt", "Pt", "Pt", "Pt", "Pt", "P", "P", "In", "In", "In", "In", "P", "P", "P", "P", "In", "In", "In", "In", "P", "P", "P", "P", "In", "In", "In", "In", "P", "P", "P", "P", "In", "In", "In", "In", "P", "P", "P", "P", "In", "In", "In", "In", "P", "P", "P", "P", "In", "In", "In", "In", "P", "P", "P", "P", "In", "In", "In", "In", "P", "P", "P", "P", "In", "In", "In", "In", "P", "P", "P", "Pt", "Pt", "Pt", "Pt", "Ge", "Ge", "Ge", "Ge", "Ge", "Ge", "Ge", "Ge", "Pt", "Pt", "Pt", "Pt", "Ge", "Ge", "Ge", "Ge", "Ge", "Ge", "Ge", "Ge", "Pt", "Pt", "Pt", "Pt", "Ge", "Ge", "Ge", "Ge", "Ge", "Ge", "Ge", "Ge"], "cartesian_positions_angstrom": [[6.86, 2.607, -15.704], [2.848, 6.517, -15.675], [0.877, 0.237, -15.619], [4.974, 4.705, -15.513], [0.942, 2.707, -15.07], [5.288, 7.104, -14.977], [7.39, 4.921, -14.789], [3.2, 0.632, -14.62], [2.115, 5.589, -13.433], [6.488, 1.854, -13.372], [0.047, 7.854, -13.33], [4.13, 4.12, -13.119], [1.42, 1.564, -12.891], [6.018, 7.754, -12.715], [3.063, 7.666, -12.303], [8.155, 5.482, -12.492], [4.238, 1.821, -12.359], [8.056, 3.042, -12.032], [4.61, 6.069, -11.797], [1.608, 6.327, -10.424], [2.307, 2.017, -10.398], [6.08, 2.19, -10.367], [6.695, 6.217, -10.238], [2.111, 4.188, -9.0], [6.312, 0.047, -8.893], [2.025, 8.344, -8.829], [6.258, 4.173, -8.77], [4.121, 4.211, -7.389], [4.184, 8.325, -7.438], [0.066, 4.134, -7.418], [-0.019, 8.396, -7.321], [4.17, 6.279, -5.9], [4.166, 2.083, -5.936], [0.004, 6.243, -5.923], [0.007, 2.116, -5.865], [6.262, 2.087, -4.428], [6.262, 6.262, -4.428], [2.087, 2.087, -4.428], [2.087, 6.262, -4.428], [6.262, 4.174, -2.952], [6.262, 0.0, -2.952], [2.087, 4.174, -2.952], [2.087, 0.0, -2.952], [0.0, 8.349, -1.476], [0.0, 4.174, -1.476], [4.174, 8.349, -1.476], [4.174, 4.174, -1.476], [0.0, 2.087, 0.0], [0.0, 6.262, 0.0], [4.174, 2.087, 0.0], [4.174, 6.262, 0.0], [2.087, 6.262, 1.476], [2.087, 2.087, 1.476], [6.262, 6.262, 1.476], [6.262, 2.087, 1.476], [2.087, 0.0, 2.952], [2.087, 4.174, 2.952], [6.262, 0.0, 2.952], [6.262, 4.174, 2.952], [4.174, 4.174, 4.428], [4.174, 8.349, 4.428], [0.0, 4.174, 4.428], [0.0, 0.0, 4.428], [4.126, 6.264, 5.916], [4.176, 2.08, 5.891], [0.026, 6.251, 5.941], [-0.013, 2.09, 5.902], [6.252, 2.051, 7.38], [6.235, 6.27, 7.34], [2.084, 2.079, 7.348], [2.092, 6.263, 7.495], [6.043, 4.179, 8.8], [6.305, 8.307, 8.872], [2.147, 0.068, 8.91], [2.091, 4.091, 8.949], [8.168, 4.023, 10.112], [0.043, 0.102, 10.388], [4.274, 0.254, 10.442], [4.124, 3.698, 10.53], [7.296, 2.22, 11.946], [3.55, 6.747, 12.196], [0.235, 5.355, 12.264], [4.945, 2.015, 12.507], [1.323, 7.419, 12.613], [7.018, 0.078, 12.851], [4.507, 4.755, 12.978], [2.358, 1.464, 13.182], [6.655, 6.023, 13.41], [0.573, 3.278, 13.351], [4.677, 8.163, 13.68], [5.624, 2.923, 14.803], [1.56, 7.135, 15.08], [7.72, 0.696, 15.153], [3.676, 5.223, 15.273], [8.102, 3.106, 15.7], [6.173, 5.225, 15.727], [1.784, 1.196, 15.789], [3.876, 7.659, 15.961], [4.251, 1.675, 16.551], [2.142, 3.607, 16.508], [6.288, 7.621, 16.63], [0.135, 5.615, 16.516], [3.219, 6.792, 18.208], [1.1, 0.443, 18.1], [5.319, 4.656, 18.03], [7.39, 2.543, 18.055], [0.794, 6.344, 18.858], [7.041, 0.135, 18.867], [2.881, 4.335, 18.857], [4.98, 2.318, 18.865], [4.653, 8.239, 19.698], [2.565, 1.899, 19.593], [6.684, 6.088, 19.565], [0.468, 3.929, 19.629], [1.578, 7.029, 21.174], [7.758, 0.821, 21.15], [3.499, 5.032, 21.237], [5.798, 3.102, 21.131]]}}, {"contact_face": "(110)", "contact_strains_percent": [4.5, -0.5], "area_angstrom2": 52.3, "formula": "Ge25In28P26Pt16", "electron_barrier_eV": 0.55, "hole_barrier_eV": 0.78, "interface_energy_J_per_m2": 0.74, "k_mesh": [6, 4, 1], "largest_force_eV_per_angstrom": 0.087, "relaxation_settled": true, "thickest_mixed_layer_angstrom": 0.0, "contact_atoms": 41, "contact_atoms_over_3.6_angstrom_from_the_semiconductors": 24, "structure_from_the_learned_potential": {"lattice_angstrom": [[4.174, 4.174, 0.0], [-8.349, 4.174, 0.0], [-2.723, 1.548, 40.828]], "species": ["Ge", "Ge", "Ge", "Ge", "Ge", "Ge", "Pt", "Pt", "Pt", "Pt", "Ge", "P", "P", "In", "In", "In", "P", "P", "P", "In", "In", "In", "P", "P", "P", "In", "In", "In", "P", "P", "P", "In", "In", "In", "P", "P", "P", "In", "In", "In", "P", "P", "P", "In", "In", "In", "P", "P", "P", "In", "In", "In", "P", "P", "P", "In", "In", "In", "P", "P", "P", "In", "In", "In", "In", "Pt", "Pt", "Pt", "Pt", "Ge", "Ge", "Ge", "Ge", "Ge", "Ge", "Ge", "Ge", "Pt", "Pt", "Pt", "Pt", "Ge", "Ge", "Ge", "Ge", "Ge", "Ge", "Ge", "Ge", "Pt", "Pt", "Pt", "Pt", "Ge", "Ge"], "cartesian_positions_angstrom": [[-1.405, 3.544, -15.002], [0.816, 5.645, -14.964], [0.378, 1.694, -14.814], [2.658, 3.858, -14.789], [-2.362, 6.804, -13.901], [-4.813, 4.532, -13.708], [1.995, 2.267, -13.021], [-2.516, 4.558, -12.943], [-8.192, 4.188, -12.905], [-4.291, 2.135, -12.623], [-0.006, 3.852, -12.536], [-4.142, 6.286, -11.753], [-0.084, 1.797, -11.367], [-2.527, 2.218, -10.565], [-1.756, 6.262, -10.405], [-6.224, 6.23, -10.048], [-2.099, 4.176, -8.91], [2.055, 4.31, -8.903], [-6.22, 4.067, -8.77], [-4.118, 4.179, -7.343], [4.134, 4.195, -7.405], [-0.015, 4.149, -7.414], [-4.18, 6.284, -5.905], [0.003, 2.088, -5.904], [-4.169, 2.062, -5.907], [-2.087, 2.087, -4.428], [-2.087, 6.262, -4.428], [-6.262, 6.262, -4.428], [-2.087, 4.174, -2.952], [-6.262, 4.174, -2.952], [2.087, 4.174, -2.952], [4.174, 4.174, -1.476], [0.0, 4.174, -1.476], [-4.174, 4.174, -1.476], [0.0, 2.087, 0.0], [-4.174, 2.087, 0.0], [-4.174, 6.262, 0.0], [-2.087, 6.262, 1.476], [2.087, 2.087, 1.476], [-2.087, 2.087, 1.476], [-6.262, 4.174, 2.952], [2.087, 4.174, 2.952], [-2.087, 4.174, 2.952], [0.0, 4.174, 4.428], [-4.174, 4.174, 4.428], [0.0, 0.0, 4.428], [-4.178, 2.088, 5.894], [-4.166, 6.264, 5.91], [-0.005, 2.082, 5.908], [2.088, 2.088, 7.378], [-2.106, 2.075, 7.377], [-2.073, 6.281, 7.391], [-2.064, 4.17, 8.838], [2.027, 4.168, 8.858], [-6.225, 4.189, 8.873], [-0.027, 0.036, 10.268], [-4.104, 4.227, 10.35], [-0.048, 4.09, 10.402], [-4.179, 6.353, 11.802], [-0.026, 6.272, 11.796], [-0.044, 1.982, 11.913], [-2.095, 6.93, 13.204], [-2.244, 1.523, 13.333], [-6.202, 6.115, 13.422], [-1.156, 4.31, 14.828], [-5.332, 4.212, 15.375], [1.456, 3.861, 15.366], [-0.783, 1.755, 15.6], [-2.992, 6.065, 15.614], [-4.605, 7.748, 16.365], [1.514, 1.625, 16.445], [-3.648, 4.434, 17.312], [-1.321, 6.66, 17.323], [0.49, 4.799, 17.572], [-1.743, 2.712, 17.675], [-6.697, 5.651, 18.915], [-4.623, 7.723, 18.851], [-0.11, 3.236, 19.569], [-2.187, 1.115, 19.622], [-4.264, 5.268, 19.634], [-6.353, 3.194, 19.617], [-1.822, 4.94, 20.431], [-3.918, 2.834, 20.451], [1.459, 3.718, 21.546], [-0.62, 1.666, 21.541], [-5.066, 6.098, 21.88], [-7.18, 4.007, 21.871], [-3.914, 2.817, 22.962], [-1.789, 4.923, 22.969], [-5.642, 4.555, 23.826], [-3.502, 6.625, 23.856], [-1.472, 2.495, 23.76], [0.652, 4.541, 23.79], [0.966, 2.111, 24.593], [3.097, 4.195, 24.464]]}, "structure_relaxed_in_r2scan": {"lattice_angstrom": [[4.174, 4.174, 0.0], [-8.349, 4.174, 0.0], [-2.721, 1.566, 40.806]], "species": ["Ge", "Ge", "Ge", "Ge", "Ge", "Ge", "Pt", "Pt", "Pt", "Pt", "Ge", "P", "P", "In", "In", "In", "P", "P", "P", "In", "In", "In", "P", "P", "P", "In", "In", "In", "P", "P", "P", "In", "In", "In", "P", "P", "P", "In", "In", "In", "P", "P", "P", "In", "In", "In", "P", "P", "P", "In", "In", "In", "P", "P", "P", "In", "In", "In", "P", "P", "P", "In", "In", "In", "In", "Pt", "Pt", "Pt", "Pt", "Ge", "Ge", "Ge", "Ge", "Ge", "Ge", "Ge", "Ge", "Pt", "Pt", "Pt", "Pt", "Ge", "Ge", "Ge", "Ge", "Ge", "Ge", "Ge", "Ge", "Pt", "Pt", "Pt", "Pt", "Ge", "Ge"], "cartesian_positions_angstrom": [[-1.428, 3.511, -15.02], [0.817, 5.608, -14.98], [0.385, 1.724, -14.827], [2.631, 3.822, -14.808], [-2.38, 6.828, -13.891], [-4.776, 4.521, -13.71], [2.034, 2.253, -12.973], [-2.46, 4.556, -12.961], [-8.241, 4.21, -12.93], [-4.28, 2.143, -12.642], [-0.003, 3.886, -12.506], [-4.116, 6.321, -11.775], [-0.099, 1.829, -11.408], [-2.547, 2.218, -10.556], [-1.732, 6.244, -10.418], [-6.244, 6.248, -10.05], [-2.099, 4.18, -8.902], [2.052, 4.314, -8.896], [-6.22, 4.068, -8.801], [-4.124, 4.185, -7.344], [4.141, 4.188, -7.409], [-0.018, 4.137, -7.4], [-4.184, 6.284, -5.906], [0.005, 2.077, -5.903], [-4.171, 2.065, -5.91], [-2.087, 2.087, -4.428], [-2.087, 6.262, -4.428], [-6.262, 6.262, -4.428], [-2.087, 4.174, -2.952], [-6.262, 4.174, -2.952], [2.087, 4.174, -2.952], [4.174, 4.174, -1.476], [0.0, 4.174, -1.476], [-4.174, 4.174, -1.476], [0.0, 2.087, 0.0], [-4.174, 2.087, 0.0], [-4.174, 6.262, 0.0], [-2.087, 6.262, 1.476], [2.087, 2.087, 1.476], [-2.087, 2.087, 1.476], [-6.262, 4.174, 2.952], [2.087, 4.174, 2.952], [-2.087, 4.174, 2.952], [0.0, 4.174, 4.428], [-4.174, 4.174, 4.428], [0.0, 0.0, 4.428], [-4.178, 2.09, 5.897], [-4.17, 6.266, 5.914], [-0.011, 2.083, 5.911], [2.082, 2.091, 7.385], [-2.107, 2.075, 7.388], [-2.074, 6.284, 7.392], [-2.065, 4.177, 8.848], [2.019, 4.171, 8.875], [-6.234, 4.191, 8.877], [-0.031, 0.039, 10.276], [-4.112, 4.235, 10.346], [-0.055, 4.101, 10.424], [-4.19, 6.348, 11.812], [-0.025, 6.301, 11.805], [-0.035, 1.983, 11.924], [-2.101, 6.901, 13.219], [-2.252, 1.522, 13.349], [-6.2, 6.106, 13.448], [-1.186, 4.31, 14.787], [-5.33, 4.202, 15.374], [1.436, 3.885, 15.372], [-0.724, 1.732, 15.584], [-3.034, 6.08, 15.611], [-4.659, 7.744, 16.409], [1.562, 1.659, 16.442], [-3.63, 4.406, 17.292], [-1.346, 6.633, 17.323], [0.465, 4.788, 17.57], [-1.731, 2.666, 17.654], [-6.673, 5.64, 18.888], [-4.614, 7.723, 18.877], [-0.11, 3.227, 19.549], [-2.194, 1.095, 19.634], [-4.214, 5.226, 19.64], [-6.364, 3.209, 19.617], [-1.805, 4.952, 20.431], [-3.937, 2.802, 20.443], [1.468, 3.687, 21.539], [-0.63, 1.666, 21.526], [-5.066, 6.081, 21.858], [-7.196, 4.024, 21.856], [-3.908, 2.805, 22.942], [-1.761, 4.936, 22.948], [-5.644, 4.538, 23.792], [-3.5, 6.616, 23.828], [-1.494, 2.532, 23.727], [0.684, 4.522, 23.788], [0.949, 2.096, 24.563], [3.129, 4.226, 24.451]]}}, {"contact_face": "(100)", "contact_strains_percent": [-0.5, -5.1], "area_angstrom2": 69.7, "formula": "Ge32In32P34Pt22", "electron_barrier_eV": 0.72, "hole_barrier_eV": 0.61, "interface_energy_J_per_m2": 0.57, "k_mesh": [4, 4, 1], "largest_force_eV_per_angstrom": 0.032, "relaxation_settled": true, "thickest_mixed_layer_angstrom": 0.5, "contact_atoms": 54, "contact_atoms_over_3.6_angstrom_from_the_semiconductors": 31, "structure_from_the_learned_potential": {"lattice_angstrom": [[8.349, 0.0, 0.0], [0.0, 8.349, 0.0], [-1.57, -3.65, 37.511]], "species": ["Pt", "Pt", "Pt", "Pt", "Ge", "Ge", "Ge", "Ge", "Ge", "Ge", "Ge", "Ge", "Pt", "Pt", "Pt", "Pt", "P", "P", "Pt", "In", "In", "In", "In", "P", "P", "P", "P", "In", "In", "In", "In", "P", "P", "P", "P", "In", "In", "In", "In", "P", "P", "P", "P", "In", "In", "In", "In", "P", "P", "P", "P", "In", "In", "In", "In", "P", "P", "P", "P", "In", "In", "In", "In", "P", "P", "P", "P", "In", "In", "In", "In", "P", "P", "P", "P", "In", "In", "In", "In", "Pt", "P", "P", "P", "P", "Pt", "Pt", "Pt", "Pt", "Ge", "Ge", "Ge", "Ge", "Ge", "Ge", "Ge", "Ge", "Pt", "Pt", "Pt", "Pt", "Ge", "Ge", "Ge", "Ge", "Ge", "Ge", "Ge", "Ge", "Pt", "Pt", "Pt", "Pt", "Ge", "Ge", "Ge", "Ge", "Ge", "Ge", "Ge", "Ge"], "cartesian_positions_angstrom": [[4.855, 4.745, -15.486], [0.615, 0.624, -15.444], [2.732, 6.874, -15.431], [6.888, 2.667, -15.434], [2.207, 2.236, -14.492], [8.38, 4.43, -14.477], [4.37, 0.064, -14.43], [6.542, 6.254, -14.396], [3.253, 5.241, -13.59], [5.314, 3.204, -13.508], [7.437, 1.061, -13.44], [1.503, 7.755, -13.287], [1.516, 3.747, -12.69], [3.588, 1.525, -12.63], [5.823, 7.73, -12.57], [8.243, 6.019, -12.379], [8.047, 2.559, -11.685], [4.469, 5.887, -11.682], [6.146, 3.993, -11.349], [5.421, 1.506, -10.635], [1.99, 6.059, -10.51], [2.018, 1.959, -10.399], [6.847, 6.544, -10.148], [2.038, 8.195, -8.928], [6.323, 4.303, -8.926], [2.123, 4.056, -8.886], [6.247, 0.154, -8.675], [4.23, 4.18, -7.463], [4.081, 8.295, -7.351], [0.032, 4.151, -7.449], [0.072, 8.393, -7.309], [4.165, 6.216, -5.888], [4.172, 2.091, -5.931], [0.0, 6.242, -5.917], [0.013, 2.13, -5.874], [6.262, 2.087, -4.428], [6.262, 6.262, -4.428], [2.087, 2.087, -4.428], [2.087, 6.262, -4.428], [6.262, 4.174, -2.952], [6.262, 0.0, -2.952], [2.087, 4.174, -2.952], [2.087, 0.0, -2.952], [0.0, 8.349, -1.476], [0.0, 4.174, -1.476], [4.174, 8.349, -1.476], [4.174, 4.174, -1.476], [0.0, 2.087, 0.0], [0.0, 6.262, 0.0], [4.174, 2.087, 0.0], [4.174, 6.262, 0.0], [2.087, 6.262, 1.476], [2.087, 2.087, 1.476], [6.262, 6.262, 1.476], [6.262, 2.087, 1.476], [2.087, 0.0, 2.952], [2.087, 4.174, 2.952], [6.262, 0.0, 2.952], [6.262, 4.174, 2.952], [4.174, 4.174, 4.428], [4.174, 8.349, 4.428], [0.0, 4.174, 4.428], [0.0, 0.0, 4.428], [4.183, 6.271, 5.884], [4.166, 2.075, 5.9], [0.004, 6.257, 5.944], [0.001, 2.093, 5.878], [6.28, 2.084, 7.356], [6.222, 6.296, 7.418], [2.06, 2.074, 7.375], [2.14, 6.269, 7.405], [6.079, 4.15, 8.83], [2.074, 0.01, 8.882], [2.227, 4.146, 8.874], [6.317, 0.048, 8.902], [8.318, 4.415, 9.905], [4.178, 0.632, 10.254], [0.04, 8.068, 10.446], [4.159, 3.531, 10.616], [8.092, 5.942, 12.045], [1.393, 1.927, 12.251], [4.106, 7.55, 12.372], [5.704, 5.987, 12.388], [8.144, 3.487, 12.426], [0.087, 0.182, 13.188], [4.348, 4.26, 13.208], [2.319, 6.309, 13.288], [6.409, 2.219, 13.363], [2.714, 2.654, 14.102], [4.809, 0.588, 14.177], [6.893, 6.884, 14.258], [0.672, 4.792, 14.272], [1.639, 7.895, 15.041], [5.798, 3.754, 15.171], [7.951, 1.573, 15.173], [3.776, 5.738, 15.179], [3.227, 1.111, 16.078], [1.181, 3.179, 16.15], [7.427, 5.303, 16.158], [5.309, 7.39, 16.172], [0.676, 6.892, 17.152], [6.895, 0.606, 17.196], [2.737, 4.762, 17.203], [4.811, 2.678, 17.177], [5.885, 5.83, 18.089], [3.765, 7.928, 18.059], [7.976, 3.76, 18.083], [1.72, 1.649, 18.067], [0.115, 0.082, 19.088], [6.381, 2.174, 19.094], [2.2, 6.333, 19.095], [4.298, 4.236, 19.102], [6.87, 6.855, 20.131], [4.812, 0.559, 20.102], [0.613, 4.755, 20.156], [2.706, 2.659, 20.136], [5.845, 3.702, 21.046], [3.76, 5.78, 21.016], [7.944, 1.652, 21.006], [1.68, 7.903, 20.988]]}, "structure_relaxed_in_r2scan": {"lattice_angstrom": [[8.349, 0.0, 0.0], [0.0, 8.349, 0.0], [-1.558, -3.609, 37.534]], "species": ["Pt", "Pt", "Pt", "Pt", "Ge", "Ge", "Ge", "Ge", "Ge", "Ge", "Ge", "Ge", "Pt", "Pt", "Pt", "Pt", "P", "P", "Pt", "In", "In", "In", "In", "P", "P", "P", "P", "In", "In", "In", "In", "P", "P", "P", "P", "In", "In", "In", "In", "P", "P", "P", "P", "In", "In", "In", "In", "P", "P", "P", "P", "In", "In", "In", "In", "P", "P", "P", "P", "In", "In", "In", "In", "P", "P", "P", "P", "In", "In", "In", "In", "P", "P", "P", "P", "In", "In", "In", "In", "Pt", "P", "P", "P", "P", "Pt", "Pt", "Pt", "Pt", "Ge", "Ge", "Ge", "Ge", "Ge", "Ge", "Ge", "Ge", "Pt", "Pt", "Pt", "Pt", "Ge", "Ge", "Ge", "Ge", "Ge", "Ge", "Ge", "Ge", "Pt", "Pt", "Pt", "Pt", "Ge", "Ge", "Ge", "Ge", "Ge", "Ge", "Ge", "Ge"], "cartesian_positions_angstrom": [[4.875, 4.68, -15.533], [0.608, 0.589, -15.434], [2.676, 6.866, -15.428], [6.9, 2.617, -15.472], [2.212, 2.198, -14.496], [8.337, 4.449, -14.489], [4.351, 0.029, -14.437], [6.558, 6.22, -14.425], [3.245, 5.203, -13.636], [5.309, 3.183, -13.51], [7.427, 1.051, -13.453], [1.567, 7.777, -13.218], [1.498, 3.737, -12.737], [3.57, 1.473, -12.628], [5.841, 7.673, -12.601], [8.29, 6.033, -12.296], [8.046, 2.55, -11.672], [4.474, 5.839, -11.712], [6.137, 4.005, -11.379], [5.414, 1.497, -10.664], [2.04, 6.088, -10.497], [2.0, 1.956, -10.404], [6.829, 6.568, -10.122], [2.05, 8.205, -8.926], [6.318, 4.306, -8.947], [2.126, 4.067, -8.903], [6.252, 0.199, -8.674], [4.232, 4.206, -7.462], [4.085, 8.314, -7.342], [0.029, 4.145, -7.461], [0.082, 8.388, -7.301], [4.165, 6.232, -5.894], [4.171, 2.113, -5.932], [-0.003, 6.233, -5.924], [0.014, 2.131, -5.883], [6.262, 2.087, -4.428], [6.262, 6.262, -4.428], [2.087, 2.087, -4.428], [2.087, 6.262, -4.428], [6.262, 4.174, -2.952], [6.262, 0.0, -2.952], [2.087, 4.174, -2.952], [2.087, 0.0, -2.952], [0.0, 8.349, -1.476], [0.0, 4.174, -1.476], [4.174, 8.349, -1.476], [4.174, 4.174, -1.476], [0.0, 2.087, 0.0], [0.0, 6.262, 0.0], [4.174, 2.087, 0.0], [4.174, 6.262, 0.0], [2.087, 6.262, 1.476], [2.087, 2.087, 1.476], [6.262, 6.262, 1.476], [6.262, 2.087, 1.476], [2.087, 0.0, 2.952], [2.087, 4.174, 2.952], [6.262, 0.0, 2.952], [6.262, 4.174, 2.952], [4.174, 4.174, 4.428], [4.174, 8.349, 4.428], [0.0, 4.174, 4.428], [0.0, 0.0, 4.428], [4.2, 6.271, 5.896], [4.172, 2.075, 5.902], [0.016, 6.255, 5.943], [0.008, 2.094, 5.883], [6.286, 2.081, 7.356], [6.246, 6.291, 7.426], [2.067, 2.077, 7.377], [2.15, 6.256, 7.403], [6.087, 4.146, 8.843], [2.106, -0.001, 8.875], [2.254, 4.144, 8.89], [6.341, 0.045, 8.91], [8.336, 4.4, 9.888], [4.206, 0.626, 10.234], [0.081, 8.084, 10.426], [4.183, 3.5, 10.618], [8.091, 5.954, 12.014], [1.3, 1.946, 12.214], [4.09, 7.538, 12.377], [5.704, 5.987, 12.358], [8.107, 3.533, 12.469], [0.055, 0.152, 13.208], [4.322, 4.27, 13.199], [2.293, 6.32, 13.312], [6.391, 2.234, 13.377], [2.675, 2.671, 14.064], [4.826, 0.574, 14.185], [6.854, 6.862, 14.277], [0.672, 4.785, 14.308], [1.616, 7.875, 15.078], [5.747, 3.787, 15.169], [7.94, 1.556, 15.182], [3.755, 5.73, 15.2], [3.219, 1.113, 16.069], [1.225, 3.122, 16.162], [7.409, 5.308, 16.178], [5.254, 7.425, 16.204], [0.65, 6.905, 17.183], [6.894, 0.596, 17.2], [2.749, 4.735, 17.213], [4.798, 2.696, 17.177], [5.888, 5.843, 18.098], [3.732, 7.934, 18.074], [7.984, 3.753, 18.05], [1.73, 1.666, 18.113], [0.112, 0.091, 19.13], [6.367, 2.171, 19.07], [2.188, 6.302, 19.092], [4.304, 4.241, 19.15], [6.874, 6.844, 20.149], [4.804, 0.544, 20.089], [0.58, 4.735, 20.149], [2.696, 2.672, 20.187], [5.87, 3.696, 21.037], [3.742, 5.794, 21.038], [7.913, 1.674, 21.012], [1.687, 7.884, 20.999]]}}, {"contact_face": "(001)", "contact_strains_percent": [2.5, -5.1], "area_angstrom2": 69.7, "formula": "Ge36In40P37Pt18", "electron_barrier_eV": 0.57, "hole_barrier_eV": 0.77, "interface_energy_J_per_m2": 0.62, "rough_electron_barriers_at_the_semiconductors_upper_and_lower_faces_from_the_field_in_its_middle_eV": [0.45, 0.68], "k_mesh": [4, 4, 1], "largest_force_eV_per_angstrom": 0.086, "relaxation_settled": true, "thickest_mixed_layer_angstrom": 0.0, "contact_atoms": 54, "contact_atoms_over_3.6_angstrom_from_the_semiconductors": 36, "structure_from_the_learned_potential": {"lattice_angstrom": [[8.349, 0.0, 0.0], [0.0, 8.349, 0.0], [0.002, -2.021, 42.972]], "species": ["Ge", "Ge", "Pt", "Ge", "Ge", "Pt", "Pt", "Pt", "Ge", "Ge", "Ge", "Ge", "Ge", "Ge", "Pt", "Pt", "Ge", "Ge", "P", "In", "In", "In", "In", "P", "P", "P", "P", "In", "In", "In", "In", "P", "P", "P", "P", "In", "In", "In", "In", "P", "P", "P", "P", "In", "In", "In", "In", "P", "P", "P", "P", "In", "In", "In", "In", "P", "P", "P", "P", "In", "In", "In", "In", "P", "P", "P", "P", "In", "In", "In", "In", "P", "P", "P", "P", "In", "In", "In", "In", "P", "P", "P", "P", "In", "In", "In", "In", "P", "P", "P", "P", "In", "In", "In", "In", "Ge", "Ge", "Ge", "Ge", "Pt", "Pt", "Pt", "Pt", "Ge", "Ge", "Ge", "Ge", "Ge", "Ge", "Ge", "Ge", "Pt", "Pt", "Ge", "Ge", "Pt", "Pt", "Ge", "Ge", "Ge", "Ge", "Pt", "Pt", "Ge", "Ge", "Ge", "Ge", "Pt", "Pt", "Ge", "Ge"], "cartesian_positions_angstrom": [[7.14, 6.468, -18.426], [5.376, 1.869, -18.432], [6.259, 4.169, -18.32], [2.92, 2.316, -18.338], [1.248, 6.02, -18.344], [2.083, 8.344, -18.302], [6.26, 8.343, -16.927], [2.086, 4.17, -16.888], [3.888, 7.485, -16.77], [4.413, 5.025, -16.774], [8.109, 3.31, -16.774], [0.285, 0.851, -16.767], [7.158, 6.411, -15.583], [5.366, 1.928, -15.581], [6.26, 4.169, -15.33], [2.086, 8.343, -15.255], [2.871, 2.401, -15.232], [1.303, 5.939, -15.233], [6.264, 8.346, -14.421], [4.35, 4.029, -13.376], [8.168, 4.307, -13.376], [0.281, 0.208, -13.286], [3.895, 8.13, -13.286], [8.309, 6.388, -11.824], [4.218, 1.95, -11.821], [0.067, 2.268, -11.798], [4.109, 6.07, -11.8], [6.231, 6.279, -10.354], [6.294, 2.064, -10.351], [2.022, 6.214, -10.329], [2.154, 2.131, -10.33], [2.088, 8.346, -8.891], [6.262, 4.172, -8.882], [6.263, 8.344, -8.849], [2.088, 4.172, -8.811], [4.193, 4.19, -7.374], [4.162, 8.362, -7.389], [-0.02, 4.158, -7.374], [0.012, 8.333, -7.388], [4.179, 6.276, -5.904], [4.176, 2.095, -5.905], [0.001, 6.249, -5.904], [-0.002, 2.069, -5.904], [6.262, 2.087, -4.428], [6.262, 6.262, -4.428], [2.087, 2.087, -4.428], [2.087, 6.262, -4.428], [6.262, 4.174, -2.952], [6.262, 0.0, -2.952], [2.087, 4.174, -2.952], [2.087, 0.0, -2.952], [0.0, 8.349, -1.476], [0.0, 4.174, -1.476], [4.174, 8.349, -1.476], [4.174, 4.174, -1.476], [0.0, 2.087, 0.0], [0.0, 6.262, 0.0], [4.174, 2.087, 0.0], [4.174, 6.262, 0.0], [2.087, 6.262, 1.476], [2.087, 2.087, 1.476], [6.262, 6.262, 1.476], [6.262, 2.087, 1.476], [2.087, 0.0, 2.952], [2.087, 4.174, 2.952], [6.262, 0.0, 2.952], [6.262, 4.174, 2.952], [4.174, 4.174, 4.428], [4.174, 8.349, 4.428], [0.0, 4.174, 4.428], [0.0, 0.0, 4.428], [4.176, 6.259, 5.909], [4.173, 2.088, 5.909], [-0.001, 6.263, 5.909], [0.002, 2.084, 5.909], [6.261, 2.087, 7.375], [6.261, 6.265, 7.381], [2.087, 2.091, 7.381], [2.087, 6.261, 7.375], [6.277, 4.172, 8.857], [2.102, 8.347, 8.857], [6.246, 8.352, 8.864], [2.071, 4.178, 8.865], [0.004, -0.001, 10.304], [4.178, 4.174, 10.304], [4.169, 8.349, 10.366], [8.343, 4.176, 10.367], [0.049, 2.053, 11.823], [8.292, 6.295, 11.824], [4.118, 2.12, 11.822], [4.224, 6.228, 11.824], [2.083, 6.239, 13.186], [6.258, 2.063, 13.186], [2.08, 2.127, 13.484], [6.254, 6.302, 13.486], [5.43, 8.135, 15.4], [7.088, 4.496, 15.403], [2.908, 0.324, 15.407], [1.26, 3.957, 15.403], [2.089, 6.318, 15.75], [6.264, 2.144, 15.749], [6.264, 6.32, 17.082], [2.089, 2.145, 17.09], [4.395, 2.996, 17.028], [0.222, 7.171, 17.029], [3.956, 5.466, 17.034], [8.132, 1.292, 17.032], [5.408, 8.17, 18.518], [7.114, 4.47, 18.52], [1.234, 3.995, 18.527], [2.939, 0.295, 18.529], [2.087, 6.32, 18.594], [6.262, 2.146, 18.591], [0.236, 7.178, 20.082], [4.409, 3.004, 20.08], [6.263, 6.32, 20.076], [2.089, 2.146, 20.08], [3.941, 5.464, 20.086], [8.117, 1.289, 20.084], [1.23, 3.996, 21.579], [5.409, 8.17, 21.558], [2.086, 6.322, 21.59], [6.26, 2.148, 21.582], [2.941, 0.296, 21.583], [7.112, 4.471, 21.563], [0.251, 7.176, 23.126], [4.42, 2.999, 23.126], [6.264, 6.32, 23.108], [2.089, 2.146, 23.092], [3.925, 5.467, 23.128], [8.106, 1.296, 23.127]]}, "structure_relaxed_in_r2scan": {"lattice_angstrom": [[8.349, 0.0, 0.0], [0.0, 8.349, 0.0], [0.002, -2.026, 43.102]], "species": ["Ge", "Ge", "Pt", "Ge", "Ge", "Pt", "Pt", "Pt", "Ge", "Ge", "Ge", "Ge", "Ge", "Ge", "Pt", "Pt", "Ge", "Ge", "P", "In", "In", "In", "In", "P", "P", "P", "P", "In", "In", "In", "In", "P", "P", "P", "P", "In", "In", "In", "In", "P", "P", "P", "P", "In", "In", "In", "In", "P", "P", "P", "P", "In", "In", "In", "In", "P", "P", "P", "P", "In", "In", "In", "In", "P", "P", "P", "P", "In", "In", "In", "In", "P", "P", "P", "P", "In", "In", "In", "In", "P", "P", "P", "P", "In", "In", "In", "In", "P", "P", "P", "P", "In", "In", "In", "In", "Ge", "Ge", "Ge", "Ge", "Pt", "Pt", "Pt", "Pt", "Ge", "Ge", "Ge", "Ge", "Ge", "Ge", "Ge", "Ge", "Pt", "Pt", "Ge", "Ge", "Pt", "Pt", "Ge", "Ge", "Ge", "Ge", "Pt", "Pt", "Ge", "Ge", "Ge", "Ge", "Pt", "Pt", "Ge", "Ge"], "cartesian_positions_angstrom": [[7.128, 6.49, -18.451], [5.392, 1.847, -18.45], [6.26, 4.168, -18.351], [2.932, 2.338, -18.371], [1.239, 5.999, -18.369], [2.086, 8.343, -18.282], [6.261, 8.343, -16.92], [2.086, 4.168, -16.92], [3.88, 7.477, -16.768], [4.439, 5.019, -16.788], [8.082, 3.318, -16.788], [0.293, 0.86, -16.766], [7.169, 6.404, -15.58], [5.352, 1.933, -15.579], [6.26, 4.169, -15.325], [2.086, 8.342, -15.284], [2.89, 2.418, -15.23], [1.282, 5.92, -15.23], [6.262, 8.344, -14.443], [4.361, 4.026, -13.359], [8.16, 4.312, -13.358], [0.281, 0.223, -13.306], [3.893, 8.116, -13.306], [8.3, 6.405, -11.824], [4.224, 1.934, -11.824], [0.08, 2.264, -11.804], [4.094, 6.075, -11.804], [6.218, 6.285, -10.353], [6.305, 2.056, -10.353], [2.008, 6.212, -10.327], [2.167, 2.131, -10.327], [2.087, 8.346, -8.887], [6.262, 4.171, -8.887], [6.262, 8.346, -8.843], [2.087, 4.171, -8.81], [4.196, 4.19, -7.376], [4.161, 8.364, -7.39], [-0.022, 4.155, -7.376], [0.014, 8.33, -7.389], [4.178, 6.278, -5.902], [4.174, 2.097, -5.903], [0.0, 6.249, -5.903], [-0.003, 2.068, -5.903], [6.262, 2.087, -4.428], [6.262, 6.262, -4.428], [2.087, 2.087, -4.428], [2.087, 6.262, -4.428], [6.262, 4.174, -2.952], [6.262, 0.0, -2.952], [2.087, 4.174, -2.952], [2.087, 0.0, -2.952], [0.0, 8.349, -1.476], [0.0, 4.174, -1.476], [4.174, 8.349, -1.476], [4.174, 4.174, -1.476], [0.0, 2.087, 0.0], [0.0, 6.262, 0.0], [4.174, 2.087, 0.0], [4.174, 6.262, 0.0], [2.087, 6.262, 1.476], [2.087, 2.087, 1.476], [6.262, 6.262, 1.476], [6.262, 2.087, 1.476], [2.087, 0.0, 2.952], [2.087, 4.174, 2.952], [6.262, 0.0, 2.952], [6.262, 4.174, 2.952], [4.174, 4.174, 4.428], [4.174, 8.349, 4.428], [0.0, 4.174, 4.428], [0.0, 0.0, 4.428], [4.177, 6.26, 5.905], [4.172, 2.09, 5.906], [-0.002, 6.264, 5.905], [0.003, 2.085, 5.905], [6.262, 2.088, 7.375], [6.262, 6.265, 7.383], [2.087, 2.091, 7.384], [2.087, 6.262, 7.375], [6.28, 4.173, 8.854], [2.107, 8.346, 8.855], [6.245, 8.356, 8.859], [2.07, 4.182, 8.86], [0.004, 0.003, 10.294], [4.178, 4.177, 10.294], [4.174, 8.351, 10.367], [8.346, 4.178, 10.367], [0.064, 2.054, 11.82], [8.284, 6.304, 11.821], [4.11, 2.128, 11.819], [4.24, 6.227, 11.822], [2.088, 6.265, 13.155], [6.262, 2.087, 13.157], [2.084, 2.124, 13.487], [6.26, 6.299, 13.495], [5.452, 8.143, 15.368], [7.068, 4.478, 15.374], [2.872, 0.318, 15.386], [1.299, 3.955, 15.38], [2.087, 6.314, 15.729], [6.261, 2.139, 15.733], [6.261, 6.318, 17.069], [2.086, 2.144, 17.112], [4.409, 2.985, 17.044], [0.236, 7.17, 17.035], [3.938, 5.462, 17.037], [8.113, 1.298, 17.045], [5.414, 8.145, 18.522], [7.111, 4.49, 18.518], [1.239, 3.976, 18.546], [2.937, 0.31, 18.542], [2.087, 6.317, 18.597], [6.262, 2.143, 18.606], [0.244, 7.17, 20.08], [4.421, 3.003, 20.086], [6.263, 6.319, 20.08], [2.088, 2.145, 20.118], [3.933, 5.468, 20.08], [8.105, 1.286, 20.086], [1.217, 3.969, 21.62], [5.414, 8.126, 21.606], [2.089, 6.319, 21.554], [6.263, 2.144, 21.562], [2.96, 0.32, 21.618], [7.113, 4.511, 21.604], [0.318, 7.158, 23.199], [4.469, 2.99, 23.184], [6.263, 6.318, 23.202], [2.088, 2.144, 23.145], [3.86, 5.477, 23.198], [8.057, 1.296, 23.183]]}}], "notes_on_the_results": {"notes": ["the chemical potentials given are in the middle of the range that the two crystals allow; the search could add or remove atoms at those, as if from a reservoir, and the interface energy includes what that gained; had the two crystals been their only source, with pure elements left over, the same cells would give about 1.0 J/m², or less if those elements reacted in turn"]}, "run_times": ["structure search with the learned potential PET-MAD, 5 runs (95 to 131 atoms): 477 to 633 s each on 16 vCPUs (AMD EPYC, Intel Xeon).", "r²SCAN relaxation in our DFT code, 4 runs (95 to 131 atoms): 63 to 357 s each on 16 vCPUs (AMD EPYC, Intel Xeon).", "r²SCAN single point in our DFT code (118 atoms): 540 s on 16 vCPUs (AMD EPYC).", "r²SCAN single point in our DFT code, 3 runs (95 to 131 atoms): 147 to 226 s each on 16 vCPUs (AMD EPYC, Intel Xeon)."]}